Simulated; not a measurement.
{"formula": "CaMg3Ag2", "space_group": "P6/mmm", "property": "plasma frequency and Fermi velocity", "method": {"name": "r²SCAN", "program": "The DFT code and BoltzTraP2 26.3.1", "known_error": "In our tests on 28 metals, its plasma frequencies missed the measured ones by 13% in the median and were mostly too high, most of all in the magnets Fe and FeSn, at 1.7 and 2.6 times the measured."}, "notes": ["BoltzTraP2 interpolated the bands from 330 irreducible k-points. The sums over the Fermi surface are at 300 K, without spin–orbit coupling. The plasma frequency is Drude's, unscreened. All electrons are taken to have one mean free path λ, which isn't calculated. Correlations that make electrons heavier are left out."], "values": {"plasma_frequency_eV": 5.88, "rms_fermi_velocity_1e5_m_per_s": 8.65, "resistivity_times_mean_free_path_1e-16_ohm_m2": 13.3, "lowest_plasma_frequency_eV": 5.13, "highest_plasma_frequency_eV": 7.13, "resistivity_times_mean_free_path_along_best_axis_1e-16_ohm_m2": 9.72, "resistivity_times_mean_free_path_along_worst_axis_1e-16_ohm_m2": 16.4}, "structure": {"cell": {"a": 5.931, "c": 4.506}, "sites": [["Ca", "1a", 0, 0, 0], ["Mg", "3g", 0.5, 0, 0.5], ["Ag", "2c", "1/3", "2/3", 0]], "relaxed_in": "r²SCAN", "starting_structure": "a calculated one from the Alexandria database"}, "ground_state": {"method": "r²SCAN", "program": "dft", "energy_above_hull_meV_per_atom": 34, "magnetic_order": "none"}, "notes_on_the_results": {"notes": ["The plasma frequency is 5.13 eV in the ab plane and 7.13 along c, with a root mean square of 5.88. On their own k-mesh, these sums have 0.40 states per eV and atom at the Fermi level.", "The resistivity times λ is 16.4 × 10⁻¹⁶ Ω m² in the ab plane and 9.72 along c, with a harmonic mean of 13.3."]}, "run_times": {"this_property": ["r²SCAN single point with band energies, 2 runs (6 atoms, 441 k-points): 12 s (bands at 128 k-points) and 13 s (bands at 60 k-points) on 4 vCPUs (Intel Xeon).", "r²SCAN single point with band energies, 3 runs (6 atoms, 441 k-points): from 9 s (bands at 330 k-points) to 14 s (bands at 320 k-points) on 16 vCPUs (Intel Xeon), summing to 36 s.", "BoltzTraP2, band interpolation and Boltzmann transport, 3 runs (6 atoms, 5 bands): from 11 s (128 irreducible k-points) to 14 s (60 irreducible k-points) on 4 vCPUs (Intel Xeon), summing to 36 s.", "Together these used 14 vCPU-minutes."]}}